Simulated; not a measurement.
{"fragment": "H", "formula": "H", "covered_by": "H*, 19 in the cell, or 13.9 a nm²", "face": "C54-TiSi₂(111)", "about": "Part of a network of reactions for the thermal atomic layer deposition of TiSi2 on itself. The slab was cut from the crystal at rev-vdW-DF2's lattice (a = 4.805, b = 8.267, c = 8.541 Å), and is 6.9 Å thick, with its lowest 42% of atoms held and Si outermost. In rev-vdW-DF2 it had the lowest surface energy of 26 endings of 9 low-index faces that aren't polar, each in its smallest cell, at chemical potentials midway between those of the film's equilibria with its two neighbouring solids. In rev-vdW-DF2's tests of this slab with Cl, CO and an adatom, a finer k-mesh than the energies' moved an energy of adsorption by up to 0.01 eV (1.1%), a wider cell (where the site was the same) by 0.006 eV (0.5%), and more held layers by 0.04 eV (3.5%), where the percentages are of those energies' mean size. The film is taken to be this form of the crystal, though it may grow in another, or be amorphous.", "method": "Plane-wave PAW DFT in our DFT code. rev-vdW-DF2 made the structures and vibrations, from starts that learned potentials proposed, and r²SCAN+rVV10, optB88-vdW and RPBE are single points on those structures. optB88-vdW is close kin to rev-vdW-DF2, so their agreement shows little. RPBE has no dispersion, so it binds large fragments too weakly, to the slab and to each other. A star marks what is adsorbed. Energies are electronic, with no zero-point energy unless they say so. PET-MAD ran with D3 dispersion. The slab is Ti24Si48, with its lowest 30 atoms held, in a cell of 1.36 nm² by 22.5 Å, with a dipole correction. Its k-mesh is 2×2 shifted for structures and 3×3 for energies, which are extrapolated from a Gaussian smearing of 0.2 eV. Each energy had a search for lower electronic states. rev-vdW-DF2's also tested for a magnet, and the other methods have spin only where it found one. In a bond or a structure the slab's atoms are marked (s) and the layer's (l), and z is from the slab's highest atom under the layer alone. Atoms count as bonded within 1.22 times the sum of their covalent radii plus 0.1 Å, and hollows of different stacking aren't told apart. Wavenumbers are with the slab held still, so by the reduced mass the stretch of a bond to one of its atoms is too low, by up to about half where that atom is much the lighter. The layer is held still too, so the stretch of a heavy atom's bond to one of its light atoms can be several times too low. The layer's copies are spectators, and whatever the equation names is added to them. Every structure has that same count, which stay whole on the slab but are arranged anew, and its energy is taken against the layer alone, as its own search arranged it, which needn't be the lowest way. What is added can squeeze the spectators into the rest of a small cell, which can cost more than on a wide face at this coverage. Only a metal atom that is added, bare or in a complex, may bond to spectators, and not if one of its ligands is their like. Any other bond to one counts as another species, and so as another step. Whether such a layer would form, or last at a process's temperature, isn't tested here.", "the_layer_alone_in_rev-vdW-DF2": {"copies_by_their_bonds": {"H to 1 Si and 1 Ti": 13, "H to 1 Si": 6}, "it_rebuilds_the_face": "It moves atoms of the slab by up to about 1.3 Å."}, "known_errors": ["Against 9 binding energies of H, O and small molecules on Ru, Rh and Ir, derived from measurements, the mean absolute error was 0.33 eV (29% of the mean size) in rev-vdW-DF2, 0.49 (43%) in r²SCAN+rVV10, 0.33 (29%) in optB88-vdW and 0.29 (25%) in RPBE. In rev-vdW-DF2, all of them were too strong. RPBE's error is mostly that of NH₃ and two alkanes, which it binds too weakly or not at all. In rev-vdW-DF2, 7 differences between them of over 0.2 eV (0.61 on average) were 25% off, and 100% had the right sign. So rev-vdW-DF2 missed our pass mark (0.2 eV and 25%, with differences under 50% off and 85% right in sign). Trends between faces are barely tested. No measured case had a halogen, a precursor or a large ligand, or was on Mo or a compound.", "That check is of clean faces. Among spectators only two values were checked, water's binding among O on Ru and CO's barrier to burning among O on Rh (with 0.44 of a layer, against the measured 0.5), and the mean absolute error was 0.18 eV (20% of the mean size) in rev-vdW-DF2, 0.33 (37%) in r²SCAN+rVV10, 0.18 (21%) in optB88-vdW and 0.27 (30%) in RPBE. These are too few for a pass.", "A lower arrangement may exist. A fragment that is no step's reactant has seldom had such a start.", "Of 161 random states and tops on covered faces, a search twice as long from another seed found one lower by over 0.1 eV for 29 (18%), by 1.12 eV at most, and only a higher one for 25. It found one for 1 of the 2 that had none.", "In 14 random cases with no spin in the narrower cells, VASP's r²SCAN+rVV10 gave the saddles' heights over their two ends within 0.008 eV of this program's on average (1.0% of their mean size), and 0.04 eV at worst."], "search": "The learned potential PET-MAD relaxed 124 starts, and then 64 changes to the lowest. Some were set aside, as one of the slab's atoms left its site (6 starts). Another learned potential relaxed the lowest again. DFT relaxed 5 of the proposed structures.", "reaction": "0.5 H2(g) → H*", "its_energy_eV": {"covered": {"rev-vdW-DF2": -0.18, "r²SCAN+rVV10": -0.23, "optB88-vdW": -0.15, "RPBE": 0.02, "range": "0.25 eV, 172% of their mean size (0.08 eV without RPBE)", "signs": "too near zero to tell"}, "clean": {"rev-vdW-DF2": -0.26, "r²SCAN+rVV10": -0.31, "optB88-vdW": -0.25, "RPBE": -0.13}}, "rise_from_the_clean_face_eV": {"rev-vdW-DF2": 0.08, "r²SCAN+rVV10": 0.08, "optB88-vdW": 0.1, "RPBE": 0.15, "range": "0.07 eV, 68% of their mean size (0.02 eV without RPBE)", "signs": "agree"}, "in_rev-vdW-DF2": {"bonded": "H to 1 Si and 1 Ti", "bonded_on_the_clean_face": "H to 1 Si and 1 Ti", "bonds_to_the_slab_Å": {"H1–Si(s)": [1.61], "H1–Ti(s)": [1.97]}, "bader_charge_e": -0.63, "work_function_eV": {"the_layer_alone": 4.65, "with_it": 4.6}, "wavenumbers_cm-1": "543 1100 1498", "to_the_nearest_spectators_Å": ["H1–H(l) 2.34", "H1–H(l) 2.35", "H1–H(l) 2.38"], "structure_Å": "H1 0.00 0.00 0.22; Ti(s) -0.46 -1.09 -1.34; Si(s) 1.55 0.35 -0.01; H(l) 1.32 1.93 0.20; H(l) -1.48 -1.83 0.19; H(l) 2.11 -0.02 1.33"}, "notes_on_the_results": {"doubts": ["H*, with the layer, moves an atom of the slab by about 1.4 Å, so it doesn't simply lie on the face as that was cut."]}, "run_times": ["a search for a fragment's layers with the learned potential PET-MAD (104 atoms): 2,263 s on 16 vCPUs (AMD EPYC).", "anneals by molecular dynamics, and relaxations with a learned potential, and not DFT (91 atoms): 90 s on one shared H100.", "relaxations with a learned potential, and not DFT, 2 runs (91 to 92 atoms): 1 to 2 s each on one shared H100.", "rev-vdW-DF2 relaxation of a slab in our DFT code, 10 runs (91 to 92 atoms): 44 to 182 s each on 16 vCPUs (AMD EPYC, Intel Xeon).", "rev-vdW-DF2 single point on a slab in our DFT code, with a search for lower electronic states, 3 runs (91 to 92 atoms): 31 to 304 s each on 16 vCPUs (AMD EPYC, Intel Xeon).", "a search for a fragment's poses with the learned potential PET-MAD (73 atoms): 61 s on 16 vCPUs (AMD EPYC).", "a search for a fragment's poses among spectators with the learned potential PET-MAD (92 atoms): 514 s on 16 vCPUs (AMD EPYC).", "r²SCAN+rVV10 single point on a slab in our DFT code, with a search for lower electronic states, 2 runs (91 to 92 atoms): 89 to 101 s each on 16 vCPUs (AMD EPYC).", "optB88-vdW single point on a slab in our DFT code, with a search for lower electronic states, 2 runs (91 to 92 atoms): 39 to 310 s each on 16 vCPUs (AMD EPYC, Intel Xeon).", "RPBE single point on a slab in our DFT code, with a search for lower electronic states, 2 runs (91 to 92 atoms): 25 to 31 s each on 16 vCPUs (AMD EPYC).", "rev-vdW-DF2 force constants of an adsorbate by finite differences in our DFT code (92 atoms): 536 s on 16 vCPUs (Intel Xeon)."]}